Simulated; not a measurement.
{"film": "amorphous In–Ga–Zn oxide (In:Ga:Zn = 2:1:1)", "defect": "two H in an oxygen vacancy", "method": "Plane-wave PAW DFT in VASP 6.6.1, with the potentials In_d, Ga_d_GW, Zn, O and H, at 450 eV, in a periodic amorphous cell of about 72 metal atoms, made self-consistent at the one k-point (¼, ¼, ¼). Each run begins with a rough one in PBEsol, which in a charged cell gives a BRMIX warning, as it starts from neutral atoms. Every run is a single point at a structure that r²SCAN relaxed in our DFT code, in a cell that a learned potential had quenched. A defect's structure is a minimum from a search about one site. It needn't be the lowest there, nor its charge the stable one. The cell has one defect for about 100 O, and a uniform background cancels any charge. Its O are matched to the perfect film's by the least movement, which also names any vacant site, and a distance from the defect is from the nearest of that site and its H. r²SCAN and LAK are meta-GGAs, and HSE06 is a screened hybrid. A shift is a core electron's binding energy, as XPS sees it, less its element's mean in the perfect cell. An initial-state shift has no hole, and is that of the depth of r²SCAN's 1s level, for the metals too. A shift with the hole comes from the cost in total energy of taking an electron from one atom's O 1s, In 3d, Ga 2p or Zn 2p shell and out of the cell, while the valence electrons relax, without spin, and the atoms and the other core electrons are held. That cost less the 1s level's depth is set against its mean over eight O, or two atoms of that metal, drawn at random from the perfect cell, and the difference is added to the initial-state shift. A defect's cell is aligned with the perfect one on the levels of the half of the atoms that lie furthest from the defect. The atoms described are any hydroxyl's O, the nearest metal to any H on metal and, where electrons are trapped, the nearby metal or pair of metals whose spheres gain most s electrons in r²SCAN. Beside an H, those must also match the metals that hold the electrons in our DFT code. If that leaves no O or no metal, the most changed one is added, which is that within 4 Å whose 1s level the defect moves most, up or down. In, Ga and Zn count as bonded to O within 2.65, 2.35 and 2.5 Å, and to H within 2.45, 2.2 and 2.25, and H to O within 1.3.", "film's_making": "The film is modelled by 8 cubic, periodic and stoichiometric cells of 171 atoms, with no surface and no hydrogen of their own. A learned potential cooled each from a melt, at 10 K/ps from 1,900 to 700 K, at no pressure. r²SCAN relaxed the cells to zero pressure, though a cube keeps a shear stress of about 1 GPa, and aged them: it put a vacancy (neutral, and +2) or a proton at each O, or a hydride beside each metal atom, relaxed, undid that and relaxed again, and kept any form that was over 0.04 eV lower with no O–O or metal–metal bond. A wider search can still find lower ones. A sputtered or ALD film isn't made so, and its structure may differ.", "known_errors": "An initial-state shift can have the wrong sign beside a defect: in our first 450 or so defects, r²SCAN's hole added 0.4 to 1.0 eV at a hydroxyl, and took 0.3 to 1.0 eV from a metal with trapped electrons, 0.2 ± 0.1 from a hydride's metal and 0.1 ± 0.2 from an O beside a vacancy. Beside a charged defect that was alone, with no free carriers, the shifts would be roughly 0.2 eV higher for each positive charge and lower for each negative one, which can be 100% of them, and that isn't added. The few drawn atoms leave the zero of the shifts with a hole unsure by about 0.04 eV, or 8% of a shift of 0.5 eV. In five defects' cells, a cutoff of 600 eV or four k-points moved r²SCAN's shifts by at most 0.01 eV, or 2% of their mean size. Between gases, such shifts were within about 5% of those of PySCF with all electrons, though each metal had only two or three gases. No larger cell was tried, and no second code has repeated a film.", "lab_check": "Against hydroxyls' measured O 1s shifts in eight crystalline hydroxides and oxyhydroxides, r²SCAN's were 14% (0.16 eV) off on average, mostly too small, which passes our bar of 25%. LAK's and HSE06's were 12% off. In amorphous InGaZnO₄, ZnGa₂O₄ and ZnAl₂O₄, seven separations of O 1s from a metal's line, less the same in that metal's own oxide, were 92% (0.23 eV) off in r²SCAN, which misses that bar, though the sources themselves scatter by 0.1 to 0.3 eV. The shifts of metal–metal bonds in GaSe and InSe had the right sign and were 33% too small, but are too few for a test. No shift at a vacancy or a hydride was checked.", "series": "XPS shifts: pairs of H in oxygen vacancies in amorphous In–Ga–Zn oxide (In:Ga:Zn = 2:1:1)", "cell": {"name": "cell 3, site 146", "atoms_with_no_defect": "In36 Ga18 Zn18 O99", "side_Å": 13.0, "film's_density_g/cm³": 6.1}, "charge": "+2", "hydrogen_is": "one H on metal and a hydroxyl", "metals_about_the_vacant_site_in_the_perfect_film": "InGaZn", "atoms_within_4_Å_of_the_defect_or_described_below,_by_their_numbers_in_this_cell,_xyz_in_Å": "the vacant site: -0.11 -0.04 -0.28; H 170: 0.00 0.00 0.00; H 171: -0.22 1.51 1.75; O 112: -0.40 2.40 1.36; O 141: 0.62 0.20 2.43; Ga 46: -0.70 -1.21 0.99; Zn 64: 1.69 -0.14 0.74; In 4: -0.67 1.96 -0.82; O 102: -1.56 -2.02 -0.47; In 19: 1.50 1.77 3.63; O 161: -2.51 1.25 -0.34; In 5: -1.61 3.63 2.86; O 90: 2.38 -1.20 -0.83; O 128: 0.76 -2.25 1.61; In 11: 1.31 3.89 0.94; O 119: -2.39 1.81 3.72; Ga 44: -1.17 -2.04 -2.27; O 85: 0.08 3.22 4.22; O 136: -0.55 1.49 -2.87; O 147: 1.25 2.86 -0.94; O 72: 2.50 3.19 2.41; O 159: -2.17 -1.31 2.07; O 83: 0.24 -1.40 -3.31; O 135: 3.17 0.98 0.44; O 143: -0.36 5.00 1.54; Zn 70: 1.95 -3.00 -0.60; In 10: -1.13 0.94 5.27; Zn 62: -3.51 0.38 -1.78; O 84: 2.54 1.09 -2.71; In 1: 1.12 -1.46 3.68; O 155: -2.98 4.06 1.15; In 9: 2.35 -1.04 -3.01; O 76: -2.59 -1.06 -2.99; Ga 45: -3.66 2.51 0.39; O 73: 3.29 0.69 3.11; O 145: 0.86 0.19 5.21; In 16: -3.59 0.14 3.02; Ga 42: 1.12 1.89 -3.52", "about_this_form": ["The film doesn't go back once this defect is undone, so its changes include a lasting rearrangement."], "atoms": [{"line": "O 1s of atom 112", "is": "a hydroxyl's O", "neighbours_(and_how_many_O_each_metal_has)": "In at 2.24 Å (5 O), In at 2.29 Å (6 O), In at 2.31 Å (5 O); H at 0.986 Å", "from_the_defect_Å": 0.99, "in_the_perfect_film": "In at 2.17 Å (6 O), In at 2.18 Å (5 O), In at 2.19 Å (5 O), In at 2.24 Å (6 O)", "moved_from_there_Å": 0.32, "initial-state_shift_in_r²SCAN_eV": 0.57, "of_which_the_change_from_the_perfect_film_eV": 0.97, "shift_with_the_hole_eV": {"r²SCAN": 1.21, "LAK": 1.35, "HSE06": 1.2}}, {"line": "Ga 2p of atom 46", "is": "the nearest metal to an H on metal", "neighbours": "O at 1.83, 1.88 and 1.89 Å; H at 1.71 Å; nearest metal Zn at 2.63 Å", "from_the_defect_Å": 1.71, "in_the_perfect_film": "O at 1.84, 1.87, 1.92, 1.99 and 2.21 Å; nearest metal Zn at 2.94 Å", "moved_from_there_Å": 0.39, "initial-state_shift_in_r²SCAN_eV": 0.66, "of_which_the_change_from_the_perfect_film_eV": 0.49, "shift_with_the_hole_eV": {"r²SCAN": 0.42, "LAK": 0.44, "HSE06": 0.44}}], "other_atoms_within_4_Å": {"columns": "the atom (and its neighbours), its distance from the defect in Å, its initial-state shift in r²SCAN, and the change in that from the perfect film, in eV", "rows": ["O 141 (In2Zn, was In3Ga) 1.69 0.19 -0.04", "Zn 64 (4 O and 1 H, was 4 O) 1.85 0.70 0.64", "In 4 (5 O and 1 H, was 6 O) 2.15 -0.06 0.62", "O 102 (InGa2, was InGa2Zn) 2.46 0.33 0.14", "In 19 (6 O, was 5 O) 2.56 -0.03 -0.20", "O 161 (InGaZn) 2.73 -0.18 0.35", "In 5 (6 O) 2.77 0.24 0.15", "O 90 (InZn3) 2.79 0.10 0.07", "O 128 (InGaZn2) 2.87 0.57 0.27", "In 11 (5 O) 2.94 0.02 0.19", "O 119 (In4) 2.95 0.01 0.13", "Ga 44 (4 O) 3.01 0.44 0.03", "O 85 (In3, was In4) 3.02 -0.10 -0.09", "O 136 (InGaZn) 3.04 0.08 0.29", "O 147 (In4) 3.26 0.28 0.27", "O 72 (In2GaZn) 3.26 0.10 -0.10", "O 159 (In2GaZn) 3.27 0.28 0.07", "O 83 (In2Ga, was In2Ga2) 3.34 0.09 0.20", "O 135 (InGaZn2) 3.35 -0.28 0.06", "O 143 (In2GaZn) 3.50 0.12 0.21", "Zn 70 (4 O) 3.62 0.28 0.21", "In 10 (5 O, was 6 O) 3.68 0.34 0.18", "Zn 62 (4 O) 3.74 -0.12 0.05", "O 84 (In3Ga, was In2GaZn) 3.77 0.11 -0.18", "In 1 (5 O) 3.79 0.49 0.25", "O 155 (InGaZn2) 3.81 0.49 0.05", "In 9 (6 O) 3.81 -0.34 0.26", "O 76 (GaZn3) 3.82 0.55 0.06", "Ga 45 (4 O) 3.84 -0.05 0.11", "O 73 (InGa2) 3.85 -0.05 -0.29", "O 145 (In4) 3.86 0.68 0.53", "In 16 (6 O) 3.86 0.06 0.02", "Ga 42 (4 O) 3.97 0.28 0.06"]}, "initial-state_shifts_in_r²SCAN_of_the_cell's_97_O_other_than_a_hydroxyl's": {"mean_change_from_the_perfect_film_of_the_19_within_4_Å_eV": 0.11, "greatest_eV": {"here": 0.95, "at_the_same_sites_in_the_perfect_film": 0.96}, "number_over_+0.8_eV": {"here": 1, "at_the_same_sites_in_the_perfect_film": 1}}, "rough_addition_to_the_shifts_beside_the_defect_if_it_were_alone,_with_no_background_or_free_carriers,_as_a_point_charge_in_the_film's_calculated_static_permittivity_eV": 0.38, "mean_seconds_for_one_hole_on_16_vCPUs,_with_the_last_two_starting_from_r²SCAN's_orbitals": {"the start in PBEsol": 272, "r²SCAN": 482, "LAK": 610, "HSE06": 2619}, "run_times": ["r²SCAN ground state, with core levels and field gradients, in VASP, 2 runs (171 to 172 atoms): 578 to 623 s each on 16 vCPUs (AMD EPYC, Intel Xeon).", "single points with a core hole in r²SCAN, then LAK, then HSE06, in VASP, 2 runs (172 atoms): 3,736 to 4,232 s each on 16 vCPUs (AMD EPYC, Intel Xeon).", "LAK ground state, with core levels and field gradients, in VASP (172 atoms): 848 s on 16 vCPUs (AMD EPYC).", "HSE06 ground state, with core levels and field gradients, in VASP (172 atoms): 3,830 s on 16 vCPUs (AMD EPYC)."]}